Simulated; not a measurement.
{"formula": "La2NiO4", "space_group": "P4_2/ncm", "property": "phonon spectrum", "method": {"name": "harmonic phonons by finite displacements in r²SCAN+U", "program": "The DFT code for the forces and phonopy 4.13 for the interpolation, with our own scripts for the force constants and sums", "known_error": "In our tests of r²SCAN on magnetic insulators, mostly with a U, the highest optical frequency at Γ, without any longitudinal shift, was typically 1% from the measured one and at worst 35% (17 crystals), and the entropy, which lacks the spins' part, up to 22% too low (4)."}, "notes": ["The force constants are from frozen waves at 8 distinct wavevectors, on a superlattice that is at least 11 Å across.", "Its magnetic state has less symmetry than its space group, as has any distortion that comes with it, which can split modes, and where it makes two kinds of one named point, the softer is listed.", "The LO–TO splitting is from Born charges and ε∞ found by perturbation theory with PBEsol+U, on the crystal as relaxed in PBEsol+U, with a U of 6.2 eV on Ni, so the longitudinal modes and the highest frequency are less sure than the rest.", "The sums over the modes are given whether or not the crystal survives to each temperature, and leave out anharmonicity, thermal expansion and the spins' part.", "An instability between the calculated wavevectors could be missed, as could a weak one to a uniform strain.", "The Debye temperature is that of a Debye spectrum with the same mean frequency, and can lie far from the usual one, which rests on the sound waves.", "The dispersion's lines are in the reciprocal axes of the conventional cell, and run from Γ up to the wave that doubles the primitive cell. A point with * is interpolated, which is least sure for the lowest branches, and can make a real mode imaginary. At ζ = 0 the longitudinal modes have their shift for that direction. The moments make some equivalent directions unlike. Each line is only one of those, and its indices don't say which.", "The remaining notes are on the crystal's structure and ground state.", "In our tests on oxides of divalent Mn or Ni, the gap in r²SCAN with a U was mostly too narrow, by up to 1.8 eV.", "r²SCAN+U can choose the wrong magnetic order, or give one to a crystal that really has none."], "values": {"has_imaginary_modes": false, "highest_frequency_cm-1": 687, "optical_frequencies_at_gamma_cm-1": [72, 72, 74, 74, 86, 97, 97, 110, 117, 117, 118, 120, 124, 128, 128, 130, 132, 135, 139, 139, 153, 155, 158, 158, 161, 161, 163, 163, 167, 171, 175, 175, 194, 195, 195, 213, 216, 225, 225, 234, 236, 237, 254, 254, 259, 278, 279, 279, 287, 295, 302, 304, 328, 329, 329, 332, 339, 344, 344, 344, 355, 355, 355, 355, 397, 397, 399, 418, 471, 488, 488, 496, 512, 512, 576, 608, 608, 637, 637, 687, 687], "frequencies_at_zone_boundary_cm-1": {"Z": [41, 41, 42, 42, 80, 80, 88, 88, 92, 92, 102, 102, 121, 121, 123, 123, 127, 127, 129, 129, 138, 138, 149, 149, 149, 149, 156, 156, 159, 159, 163, 163, 176, 176, 186, 186, 206, 206, 208, 208, 216, 216, 254, 254, 255, 255, 265, 265, 274, 274, 285, 285, 316, 316, 320, 320, 328, 328, 344, 344, 347, 347, 351, 351, 360, 360, 393, 393, 408, 408, 467, 467, 489, 489, 512, 512, 577, 577, 608, 608, 637, 637, 687, 687], "X": [53, 53, 73, 73, 84, 84, 98, 98, 101, 101, 105, 105, 111, 111, 113, 113, 119, 119, 132, 132, 145, 145, 154, 154, 158, 158, 160, 160, 186, 186, 187, 187, 201, 201, 205, 205, 208, 208, 216, 216, 235, 235, 251, 251, 266, 266, 271, 271, 290, 290, 290, 290, 299, 299, 306, 306, 313, 313, 314, 314, 320, 320, 359, 359, 373, 373, 383, 383, 430, 430, 460, 460, 491, 491, 498, 498, 570, 570, 570, 570, 679, 679, 679, 679], "R": [62, 62, 62, 62, 96, 96, 96, 96, 100, 100, 100, 100, 110, 110, 110, 110, 129, 129, 129, 129, 144, 144, 144, 144, 169, 169, 169, 169, 176, 176, 176, 176, 206, 206, 206, 206, 211, 211, 211, 211, 247, 247, 247, 247, 265, 265, 265, 265, 291, 291, 291, 291, 302, 302, 302, 302, 316, 316, 316, 316, 336, 336, 336, 336, 378, 378, 378, 378, 447, 447, 447, 447, 496, 496, 496, 496, 570, 570, 570, 570, 679, 679, 679, 679], "M": [66, 66, 68, 68, 73, 73, 79, 79, 80, 80, 89, 89, 105, 105, 106, 106, 132, 132, 138, 138, 140, 140, 155, 155, 164, 164, 166, 166, 180, 180, 183, 183, 207, 207, 212, 212, 233, 233, 241, 241, 245, 245, 246, 246, 271, 271, 293, 293, 299, 299, 304, 304, 308, 308, 311, 311, 313, 313, 314, 314, 345, 345, 358, 358, 366, 366, 371, 371, 453, 453, 454, 454, 486, 486, 490, 490, 603, 603, 620, 620, 633, 633, 645, 645], "A": [66, 66, 67, 67, 73, 73, 81, 81, 86, 86, 96, 96, 101, 101, 105, 105, 124, 124, 144, 144, 146, 146, 146, 146, 158, 158, 166, 166, 181, 181, 191, 191, 198, 198, 215, 215, 234, 234, 240, 240, 241, 241, 263, 263, 272, 272, 272, 272, 294, 294, 307, 307, 307, 307, 312, 312, 318, 318, 320, 320, 347, 347, 358, 358, 367, 367, 369, 369, 452, 452, 453, 453, 487, 487, 492, 492, 603, 603, 620, 620, 633, 633, 645, 645]}, "dispersion_cm-1": {"(ζ, 0, 0)": {"ζ = 0": [0, 0, 0, 72, 72, 74, 74, 86, 97, 97, 110, 117, 117, 118, 120, 124, 128, 128, 130, 132, 135, 139, 143, 153, 155, 158, 161, 161, 163, 163, 167, 171, 173, 175, 194, 195, 195, 210, 213, 216, 225, 234, 236, 237, 254, 254, 255, 259, 278, 279, 281, 287, 295, 302, 304, 328, 329, 332, 337, 339, 344, 344, 355, 355, 355, 355, 392, 397, 399, 418, 464, 471, 488, 488, 496, 512, 512, 576, 608, 618, 637, 662, 687, 687], "ζ = 1/4*": [45, 55, 58, 59, 78, 84, 87, 89, 99, 101, 105, 109, 115, 116, 120, 121, 123, 126, 126, 128, 137, 145, 152, 154, 155, 156, 163, 165, 167, 173, 180, 185, 190, 193, 194, 196, 207, 211, 215, 220, 223, 228, 237, 238, 240, 258, 264, 275, 287, 288, 289, 293, 296, 296, 302, 318, 323, 328, 330, 330, 339, 343, 343, 357, 360, 360, 392, 398, 405, 424, 456, 478, 486, 489, 492, 531, 531, 533, 605, 605, 657, 667, 686, 687], "ζ = 1/2": [53, 53, 73, 73, 84, 84, 98, 98, 101, 101, 105, 105, 111, 111, 113, 113, 119, 119, 132, 132, 145, 145, 154, 154, 158, 158, 160, 160, 186, 186, 187, 187, 201, 201, 205, 205, 208, 208, 216, 216, 235, 235, 251, 251, 266, 266, 271, 271, 290, 290, 290, 290, 299, 299, 306, 306, 313, 313, 314, 314, 320, 320, 359, 359, 373, 373, 383, 383, 430, 430, 460, 460, 491, 491, 498, 498, 570, 570, 570, 570, 679, 679, 679, 679]}, "(ζ, ζ, 0)": {"ζ = 0": [0, 0, 0, 72, 72, 74, 74, 86, 97, 97, 110, 117, 117, 118, 120, 124, 128, 128, 130, 132, 135, 139, 143, 153, 155, 158, 161, 161, 163, 163, 167, 171, 173, 175, 194, 195, 195, 210, 213, 216, 225, 234, 236, 237, 254, 254, 255, 259, 278, 279, 281, 287, 295, 302, 304, 328, 329, 332, 337, 339, 344, 344, 355, 355, 355, 355, 392, 397, 399, 418, 464, 471, 488, 488, 496, 512, 512, 576, 608, 618, 637, 662, 687, 687], "ζ = 1/4*": [41, 63, 66, 67, 78, 87, 88, 90, 95, 95, 98, 101, 107, 111, 115, 117, 119, 125, 125, 133, 138, 150, 152, 159, 159, 160, 163, 166, 166, 176, 182, 186, 203, 207, 212, 214, 215, 218, 221, 225, 225, 234, 239, 246, 251, 266, 272, 273, 274, 278, 280, 292, 297, 309, 312, 317, 319, 320, 328, 339, 340, 348, 352, 357, 359, 359, 378, 395, 424, 429, 450, 479, 480, 489, 491, 512, 546, 549, 606, 632, 636, 658, 680, 681], "ζ = 1/2": [66, 66, 68, 68, 73, 73, 79, 79, 80, 80, 89, 89, 105, 105, 106, 106, 132, 132, 138, 138, 140, 140, 155, 155, 164, 164, 166, 166, 180, 180, 183, 183, 207, 207, 212, 212, 233, 233, 241, 241, 245, 245, 246, 246, 271, 271, 293, 293, 299, 299, 304, 304, 308, 308, 311, 311, 313, 313, 314, 314, 345, 345, 358, 358, 366, 366, 371, 371, 453, 453, 454, 454, 486, 486, 490, 490, 603, 603, 620, 620, 633, 633, 645, 645]}, "(0, 0, ζ)": {"ζ = 0": [0, 0, 0, 72, 72, 74, 74, 86, 97, 97, 110, 117, 117, 118, 120, 124, 128, 128, 130, 132, 135, 139, 139, 153, 156, 158, 158, 161, 161, 163, 163, 167, 171, 175, 175, 194, 195, 195, 213, 216, 225, 225, 234, 237, 254, 254, 258, 278, 279, 279, 287, 295, 301, 304, 328, 329, 329, 332, 339, 344, 344, 344, 351, 355, 355, 355, 397, 397, 399, 418, 458, 471, 488, 488, 512, 512, 565, 576, 608, 608, 637, 637, 687, 687], "ζ = 1/4*": [21, 21, 42, 59, 59, 83, 83, 92, 95, 95, 108, 112, 119, 120, 120, 125, 125, 128, 129, 132, 133, 138, 138, 144, 154, 158, 158, 159, 159, 163, 163, 174, 175, 175, 176, 185, 198, 198, 210, 219, 219, 229, 232, 245, 257, 259, 259, 274, 277, 277, 280, 293, 305, 311, 324, 327, 328, 328, 343, 344, 344, 346, 350, 354, 357, 357, 395, 395, 402, 415, 461, 470, 488, 488, 512, 512, 570, 578, 608, 608, 637, 637, 687, 687], "ζ = 1/2": [41, 41, 42, 42, 80, 80, 88, 88, 92, 92, 102, 102, 121, 121, 123, 123, 127, 127, 129, 129, 138, 138, 149, 149, 149, 149, 156, 156, 159, 159, 163, 163, 176, 176, 186, 186, 206, 206, 208, 208, 216, 216, 254, 254, 255, 255, 265, 265, 274, 274, 285, 285, 316, 316, 320, 320, 328, 328, 344, 344, 347, 347, 351, 351, 360, 360, 393, 393, 408, 408, 467, 467, 489, 489, 512, 512, 577, 577, 608, 608, 637, 637, 687, 687]}}, "density_of_states": {"bin_width_cm-1": 40, "percent_of_modes": [0, 5, 13, 11, 10, 9, 9, 10, 8, 4, 2, 3, 5, 2, 2, 2, 3, 1]}, "mean_frequency_cm-1": 273, "mean_frequency_by_element_cm-1": {"La": 132, "Ni": 244, "O": 350}, "debye_temperature_of_the_mean_frequency_K": 523, "widest_gap_cm-1": 0, "zero_point_energy_meV_per_atom": 50.7, "vibrational_free_energy_meV_per_atom": {"50 K": 50, "100 K": 48, "200 K": 35, "298 K": 14, "600 K": -92, "1000 K": -289}, "vibrational_entropy_J_per_K_mol_atoms": {"50 K": 2.0, "100 K": 7.1, "200 K": 17.2, "298 K": 25.0, "600 K": 40.9, "1000 K": 53.2}, "isochoric_heat_capacity_J_per_K_mol_atoms": {"50 K": 4.4, "100 K": 10.8, "200 K": 18.0, "298 K": 21.1, "600 K": 23.8, "1000 K": 24.5}, "isochoric_specific_heat_at_298_K_J_per_g_K": 0.368, "mean_on_site_force_constant_N_per_m": {"La": 180, "Ni": 260, "O": 138}, "rms_displacement_along_one_axis_at_298_K_Å": {"La": 0.074, "Ni": 0.073, "O": 0.096}, "rms_displacement_along_one_axis_at_0_K_Å": {"La": 0.034, "Ni": 0.039, "O": 0.062}, "rms_displacement_by_axis_at_298_K_Å": {"La": {"c": 0.062, "perpendicular to c": 0.08}, "Ni": {"c": 0.097, "perpendicular to c": 0.057}, "O": {"c": 0.093, "perpendicular to c": 0.098}}}, "structure": {"origin_choice": 2, "cell": {"a": 5.549, "c": 12.434}, "sites": [["La", "8i", 0.0104, 0.0104, 0.1366], ["Ni", "4c", 0, 0, 0.5], ["O", "4a", 0.75, 0.25, 0], ["O", "4e", 0.25, 0.25, 0.4802], ["O", "8i", 0.0393, 0.0393, 0.6779]], "relaxed_in": "r²SCAN+U (U = 2.4 eV on Ni)", "starting_structure": "a measured one from the Crystallography Open Database"}, "ground_state": {"method": "r²SCAN+U", "program": "dft", "energy_above_hull_meV_per_atom": 10, "magnetic_order": "antiferromagnetic"}, "notes_on_the_results": {"notes": ["The optical frequencies at Γ are without the shift of the longitudinal modes, which takes none above the highest.", "The zone's boundary is listed only where a wave doubles the cell. The softest mode there has 74% of its kinetic energy on La, 13% on O and 13% on Ni, and moves the atoms mostly perpendicular to c.", "The spectrum has no gap wider than 6 cm⁻¹.", "The forces are those of its calculated antiferromagnetic order at 0 K."]}, "run_times": {"this_property": ["r²SCAN+U single point, 106 runs (spin-polarised): from 32 s (28 atoms, 64 k-points) to 4.9 min (56 atoms, 32 k-points) on 16 vCPUs, summing to 3.4 h.", "PBEsol+U single point (28 atoms, 32 k-points, spin-polarised): 29 s on 4 vCPUs (AMD EPYC).", "PBEsol+U single point (28 atoms, 100 k-points, spin-polarised): 25 s on 16 vCPUs (AMD EPYC).", "PBEsol+U relaxation (28 atoms, 32 k-points, spin-polarised, 7 steps): 22 s on 16 vCPUs (AMD EPYC).", "PBEsol+U single point with band energies, 2 runs (28 atoms, 100 k-points, spin-polarised): 27 s (bands at 15 k-points) and 40 s (bands at 51 k-points) on 16 vCPUs.", "PBEsol+U DFPT permittivity and Born charges with their ground state (28 atoms, 32 k-points, 128-point k-mesh for the field's response in a reduced basis, spin-polarised): 7.1 min on 16 vCPUs (AMD EPYC).", "phonopy, phonon spectrum and thermal properties from given force constants (28 atoms): 6 s on 4 vCPUs (AMD EPYC).", "phonopy, phonon density of states from given force constants (28 atoms): 3 s on 4 vCPUs (AMD EPYC).", "phonopy, phonon dispersion from given force constants (28 atoms): 2 s on 4 vCPUs (AMD EPYC).", "Together these used 56 vCPU-hours."]}}